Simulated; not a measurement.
{"formula": "Mg", "space_group": "P6_3/mmc", "property": "relaxed structure and ground state", "method": {"name": "r²SCANh", "program": "dft", "in_general": "The crystal is relaxed with density functional theory in a plane-wave PAW code, using r²SCANh, a hybrid of r²SCAN with a tenth of exact exchange, with spin. DFT starts from a learned potential's guess (PET-MAD or PET-OMat) where that lies near the starting structure, and from the starting structure too where the guess goes far. A few collinear magnetic orders are tried wherever a moment survives, and the relaxation keeps the starting symmetry unless such an order lowers it. All this is at 0 K, for perfectly ordered crystals, without zero-point energy, spin–orbit coupling, a Hubbard U or long-range dispersion forces. Here r²SCAN relaxes each crystal first and searches its magnetic orders. r²SCANh then relaxes it again on a coarser k-mesh, and its energy is corrected to the usual mesh by the change that r²SCAN shows between the two. That leaves an error of about 2 meV per atom in an insulator, and up to 20 in a metal. Where both functionals give a crystal no moments and a gap of over 0.15 eV, and r²SCAN shows that the coarser mesh displaces its structure, that is corrected in the same way."}, "notes": ["r²SCANh began from r²SCAN's result, and ran on a coarser k-mesh. Its energy is corrected to the usual mesh by the change that r²SCAN shows between the two, which in a metal leaves it uncertain by 5 to 20 meV per atom."], "structure": {"cell": {"a": 3.2, "c": 5.087}, "sites": [["Mg", "2c", "1/3", "2/3", 0.25]], "relaxed_in": "r²SCANh", "starting_structure": "a measured one from the Crystallography Open Database", "before_relaxation": {"space_group": "P6_3/mmc", "cell": {"a": 3.209, "c": 5.21}, "sites": [["Mg", "2c", "1/3", "2/3", 0.25]]}}, "values": {"volume_Å3_per_atom": 22.55, "density_g_per_cm3": 1.79, "formation_energy_eV_per_atom": 0.0, "band_gap_eV": 0.0, "magnetic_order": "none"}, "measured": ["Measured at 298 K: a = 3.209 Å and c = 5.210 Å (Straumanis, Journal of Applied Physics, 1949; COD 9012001). The relaxed volume is 2.9% smaller."], "notes_on_the_results": {"notes": ["Relaxed Mg: space group P6_3/mmc, 2 atoms in the primitive cell, 22.55 Å³ per atom, 1.79 g/cm³", "Neighbours: Mg has 12 Mg (6 at 3.14 and 6 at 3.20 Å) [anticuboctahedron].", "Formation energy: 0.000 eV per atom, from hcp Mg (space group P6_3/mmc).", "Magnetism: no moments.", "r²SCAN had relaxed the crystal to 22.58 Å³ per atom.", "Band gap (r²SCANh): none, so it is a metal."]}, "run_times": {"this_calculation": ["r²SCAN single point, 3 runs (2 atoms): from 1 s (1,152 k-points) to 3 s (5,733 k-points) on 4 vCPUs, summing to 7 s.", "r²SCAN relaxation, 2 runs (2 atoms): 9 s (2,560 k-points, 5 steps) and 13 s (5,733 k-points, 4 steps) on 4 vCPUs (Intel Xeon).", "r²SCANh relaxation (2 atoms, 1,152 k-points, 8 steps): 69 s on 16 vCPUs (AMD EPYC).", "Together these used 20 vCPU-minutes."]}}